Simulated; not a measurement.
{"formula": "K2Cd(SeO3)2", "space_group": "R-3m", "property": "point defect", "of": {"defect": "Cl on O's site"}, "method": {"name": "HSE06 supercell at one k-point, with the atoms held where r²SCAN left them after a search in PBEsol, and corrected for its size", "program": "VASP 6.6.1, with our DFT code for the band gap and the permittivities, and pydefect 0.10.1 for the correction"}, "notes": ["Charges from +1 to −1 were calculated, in a supercell of 66 atoms whose images lie 10.7 Å apart. There, at one mean-value k-point, away from Γ, VASP relaxed ten defect structures with PBEsol, and then, with r²SCAN, the best at each charge that the defect held. A relaxation stops, often at its first step in the second functional, once it is predicted to gain under 4 meV more in the first or 8 meV in the second, and that gain is counted. One that runs out of steps may have up to 50 meV left. The size correction (after Kumagai and Oba) uses a static permittivity of 5.0 to 10.4 by axis.", "Only the nearest neighbours are listed, so longer bonds may be left out.", "The remaining notes are on the crystal's structure and ground state.", "The gap in r²SCAN is typically 20 to 30% too narrow, by our tests."], "caution": "Some of these results are doubtful; see the notes after them.", "values": {"host_band_gap_eV": 5.47, "stable_charges": [1, 0, -1], "transition_levels": [{"charges": "+1/0", "above_valence_band_eV": 2.49, "below_conduction_band_eV": 2.98}, {"charges": "0/-1", "above_valence_band_eV": 3.5, "below_conduction_band_eV": 1.97}]}, "structure": {"cell": {"a": 5.699, "c": 18.914}, "sites": [["K", "6c", 0, 0, 0.196], ["Cd", "3a", 0, 0, 0], ["Se", "6c", 0, 0, 0.3762], ["O", "18h", 0.1561, 0.8439, 0.5861]], "relaxed_in": "r²SCAN", "starting_structure": "a measured one from the Crystallography Open Database"}, "ground_state": {"method": "r²SCAN", "program": "our DFT code", "energy_above_hull_meV_per_atom": 0, "magnetic_order": "none"}, "notes_on_the_results": {"notes": ["VASP then ran HSE06 on three of the defect's structures and on the perfect cell, with the atoms held. Those are the states that were stable in r²SCAN or might become so, and the hybrid hasn't tested any other charge. The valence-band top is the perfect cell's highest level, moved by r²SCAN's step from its k-point to the true top, and the gap of 5.5 eV is HSE06's by our DFT code.", "As the Fermi level rises through the gap, the defect's charge goes from +1 to 0, then −1. (+1/0) lies 2.49 eV above the valence-band top and 2.98 eV below the conduction-band bottom. (0/−1) lies 3.50 eV above the valence-band top and 1.97 eV below the conduction-band bottom.", "Counting from the valence-band top, the study from r²SCAN's energies, in the same gap, has (+1/0) at 2.44 eV; (0/−1) at 3.46 eV.", "At a charge of +1, it has 1 Se at 2.27 Å, 1 Cd at 2.68 Å and 3 K at 2.96 to 3.19 Å, where O had 1 Se at 1.70 Å, 1 Cd at 2.32 Å and 3 K at 2.80 to 3.05 Å. At a charge of 0, with one unpaired electron and 50% of the atoms' spin on one Se, it has 1 Cd at 2.52 Å, 1 Se at 2.69 Å, 3 K at 2.82 to 3.11 Å and 3 O at 3.00 to 3.06 Å, where O had 1 Se at 1.70 Å, 1 Cd at 2.32 Å, 3 O at 2.67 to 3.03 Å and 3 K at 2.80 to 3.05 Å, and lies 0.3 Å off the site. At a charge of −1, it has 1 Cd at 2.47 Å, 3 K at 2.79 to 3.03 Å, 1 Se at 2.91 Å and 2 O at 2.96 to 2.98 Å, where O had 1 Se at 1.70 Å, 1 Cd at 2.32 Å, 2 O at 2.67 to 3.03 Å and 3 K at 2.80 to 3.05 Å, and lies 0.4 Å off the site, and one Se atom has moved 0.9 Å away from the defect's site.", "HSE06 often makes so wide a gap too narrow, by a few tenths of an eV or, in the widest, by over 2 eV, so levels may lie further from one edge or both than is given, and one just inside the true gap may be missed."], "on_the_method": {"known_error": "Twenty donors' levels were 0.13 eV from measured ones on average, but the eight deeper than 0.1 eV were 0.3 off and the worst 1.2."}}, "run_times": {"this_property": ["Our DFT code, r²SCAN single point (11 atoms, 4×4×4 k-mesh): 6 s on 4 vCPUs (Intel Xeon).", "Our DFT code, HSE06 single point with band energies (11 atoms, 36 k-points, bands at 3 k-points): 32 s on 16 vCPUs (Intel Xeon).", "Our DFT code, r²SCAN single point with band energies (11 atoms, 100 k-points, bands at 4 k-points): 9 s on 4 vCPUs (Intel Xeon).", "Our DFT code, r²SCAN DFPT Γ-point phonons, permittivity and Born charges with their ground state (11 atoms, 4×4×4 k-mesh, further k-points of its own for the field's response): 27 s on 16 vCPUs (Intel Xeon).", "pydefect, finite-size charge corrections, 11 runs: 2 to 3 s each on 4 vCPUs, summing to 27 s.", "Its runs, timed or not, include those on the perfect crystal, and the semilocal search for the defect's structures."]}}